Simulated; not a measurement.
{"formula": "Zn3In2S6", "space_group": "P3m1", "property": "relaxed structure and ground state", "method": {"name": "r²SCAN", "program": "VASP 6.6.1", "in_general": "The crystal is relaxed with density functional theory in VASP, a plane-wave PAW code, using r²SCAN, a meta-GGA functional, with spin. DFT starts from a learned potential's guess (PET-MAD or PET-OMat) where that lies near the starting structure, and from the starting structure too where the guess goes far. A few collinear magnetic orders are tried wherever a moment survives, and the relaxation keeps the starting symmetry unless such an order lowers it. All this is at 0 K, for perfectly ordered crystals, without zero-point energy, spin–orbit coupling, a Hubbard U or long-range dispersion forces. VASP gives the energies, forces and stresses, and our own optimiser moves the atoms and the cell, with the stress corrected for the finite cutoff."}, "structure": {"cell": {"a": 3.876, "c": 18.242}, "sites": [["Zn", "1a", 0, 0, 0], ["Zn", "1a", 0, 0, 0.4226], ["Zn", "1b", "1/3", "2/3", 0.5898], ["In", "1b", "1/3", "2/3", 0.1843], ["In", "1c", "2/3", "1/3", 0.7962], ["S", "1a", 0, 0, 0.239], ["S", "1a", 0, 0, 0.557], ["S", "1a", 0, 0, 0.8768], ["S", "1b", "1/3", "2/3", 0.0463], ["S", "1b", "1/3", "2/3", 0.3859], ["S", "1b", "1/3", "2/3", 0.7243]], "relaxed_in": "r²SCAN", "starting_structure": "a calculated one from the Materials Project", "before_relaxation": {"space_group": "P3m1", "cell": {"a": 3.906, "c": 18.784}, "sites": [["Zn", "1a", 0, 0, 0], ["Zn", "1a", 0, 0, 0.4266], ["Zn", "1b", "1/3", "2/3", 0.5981], ["In", "1b", "1/3", "2/3", 0.1764], ["In", "1c", "2/3", "1/3", 0.8028], ["S", "1a", 0, 0, 0.2313], ["S", "1a", 0, 0, 0.5636], ["S", "1a", 0, 0, 0.8804], ["S", "1b", "1/3", "2/3", 0.0429], ["S", "1b", "1/3", "2/3", 0.3894], ["S", "1b", "1/3", "2/3", 0.7323]]}}, "values": {"volume_Å3_per_atom": 21.58, "density_g_per_cm3": 4.32, "formation_energy_eV_per_atom": -0.813, "cohesive_energy_eV_per_atom": 3.24, "band_gap_eV": 0.26, "least_direct_gap_eV": 0.26, "magnetic_order": "none"}, "notes_on_the_results": {"notes": ["Relaxed Zn₃In₂S₆: space group P3m1, 11 atoms in the primitive cell, 21.58 Å³ per atom, 4.32 g/cm³", "Neighbours: Zn1, Zn2 and Zn3 have 4 S at 2.25 to 2.45 Å [ZnS₄ tetrahedron, angles 105 to 114°]. In1 has 4 S (3 at 2.45 and 1 at 2.52 Å) [InS₄ tetrahedron, angles 105 to 114°]. In2 has 6 S (3 at 2.59 and 3 at 2.68 Å) [InS₆ octahedron, angles 85 to 97°]. S1 has 3 In at 2.45 Å. S2 has 4 Zn (3 at 2.32 and 1 at 2.45 Å). S3 and S6 have 1 Zn at 2.25 to 2.45 Å and 3 In at 2.59 to 2.68 Å. S4 has 3 Zn at 2.39 Å and 1 In at 2.52 Å. S5 has 3 Zn at 2.34 Å. The shortest Zn–Zn distance is 3.78 Å and In–In 3.88 Å.", "The strongest bonds, judged by their lengths, form layers, and the shortest contact between those is Zn–S at 3.35 Å.", "DFT ends in this structure both from the starting structure and from a learned potential's guess.", "Formation energy: −0.813 eV per atom, from hcp Zn (space group P6_3/mmc), tetragonal In (space group I4/mmm) and orthorhombic S₈ (space group Fddd).", "Magnetism: no moments survive from a start with parallel spins.", "Band gap (r²SCAN): 0.26 eV, direct, at Γ."]}, "run_times": {"this_calculation": ["VASP, r²SCAN single point, 4 runs (11 atoms): from 3.2 min (128 k-points) to 5.2 min (25 k-points, spin-polarised, light settings) on 4 vCPUs, summing to 16 min.", "The learned potential PET-OMat, finite-difference Hessian to precondition DFT's relaxation, 3 runs (11 atoms): 7 to 10 s each on 4 vCPUs (AMD EPYC), summing to 26 s.", "VASP, r²SCAN relaxation, 3 runs (11 atoms): from 4.1 min (144 k-points, 3 steps) to 5.6 min (36 k-points, 7 steps) on 16 vCPUs, summing to 14 min.", "VASP, r²SCAN single point with band energies (11 atoms, 144 k-points, bands at 90 k-points): 3.7 min on 16 vCPUs (Intel Xeon).", "Together these used 5.8 vCPU-hours."]}}